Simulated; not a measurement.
{"formula": "Pd3SbO8", "space_group": "R-3m", "property": "plasma frequency and Fermi velocity", "method": {"name": "r²SCAN", "program": "The DFT code and BoltzTraP2 26.3.1", "known_error": "In our tests on 28 metals, its plasma frequencies missed the measured ones by 13% in the median and were mostly too high, most of all in the magnets Fe and FeSn, at 1.7 and 2.6 times the measured."}, "notes": ["BoltzTraP2 interpolated the bands from 146 irreducible k-points. The sums over the Fermi surface are at 300 K, without spin–orbit coupling. The plasma frequency is Drude's, unscreened. All electrons are taken to have one mean free path λ, which isn't calculated. Correlations that make electrons heavier are left out.", "These are the figures of the magnetic order that is given, and can change much with that order.", "The remaining notes are on the crystal's structure and ground state.", "Without a U, r²SCAN can turn an insulating oxide or halide with moments into a metal.", "r²SCAN can give a metal moments that are too large, or that the real one lacks, and can choose the wrong order."], "caution": "The crystal's structure or ground state is in some doubt; see the notes after the results.", "structure": {"cell": {"a": 6.105, "c": 15.142}, "sites": [["Pd", "9d", 0.5, 0, 0.5], ["Sb", "3a", 0, 0, 0], ["O", "6c", 0, 0, 0.2293], ["O", "18h", 0.146, 0.854, 0.0856]], "relaxed_in": "r²SCAN", "starting_structure": "a calculated one, made by putting other elements into a structure from the Materials Project or the Crystallography Open Database and relaxing it with the learned potential PET-OMat"}, "values": {"plasma_frequency_eV": 1.63, "rms_fermi_velocity_1e5_m_per_s": 2.22, "resistivity_times_mean_free_path_1e-16_ohm_m2": 43.8, "lowest_plasma_frequency_eV": 1.29, "highest_plasma_frequency_eV": 2.16, "resistivity_times_mean_free_path_along_best_axis_1e-16_ohm_m2": 26.7, "resistivity_times_mean_free_path_along_worst_axis_1e-16_ohm_m2": 64.6, "spin_polarisation_of_current_percent": 48}, "ground_state": {"method": "r²SCAN", "program": "dft", "energy_above_hull_meV_per_atom": 109, "magnetic_order": "ferromagnetic", "kind_of_order_is_decided_in_this_method": false}, "notes_on_the_results": {"notes": ["The plasma frequency is 1.29 eV in the ab plane and 2.16 along c, with a root mean square of 1.63.", "The resistivity times λ is 64.6 × 10⁻¹⁶ Ω m² in the ab plane and 26.7 along c, with a harmonic mean of 43.8.", "The mean plasma frequency is 1.40 eV for the majority spin and 0.83 eV for the minority spin, which add in squares. In these sums the two spins have 0.19 and 0.09 states per eV and atom, with root-mean-square velocities of 2.31 and 2.03 × 10⁵ m/s. With one relaxation time, the current's spin polarisation is 48%, in favour of the majority spin.", "The remaining notes are on the crystal's structure and ground state.", "The magnetic order is undecided, since the lowest states are too close to rank with confidence.", "The ground state's Fermi level lies about 0.6 eV above a gap of about 1.2 eV, with 1 electron between them for every 12 atoms."]}, "run_times": {"this_property": ["r²SCAN single point with band energies, 3 runs (12 atoms, 8×8×8 k-mesh, spin-polarised): from 15 s (bands at 55 k-points) to 28 s (bands at 320 k-points) on 16 vCPUs (AMD EPYC), summing to 61 s.", "BoltzTraP2, band interpolation and Boltzmann transport, 2 runs (12 atoms, 8 bands): 4 s (55 irreducible k-points) and 5 s (146 irreducible k-points) on 4 vCPUs (AMD EPYC).", "Together these used 17 vCPU-minutes."]}}